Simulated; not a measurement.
{"series": "OH* → H* + O*, on the clean faces of conductors", "what_changes": "the face", "about": "These values are gathered from the members' own records, and the series may have further members that aren't given here. A pair of members is compared in the methods that have both. The methods disagree on it if two put it in opposite orders, each by more than any stated margin, and it's otherwise too close to tell if one is within that margin. Signs are counted likewise. A percentage is null where the mean size is within the margin. Agreement between methods doesn't show that they're right.", "quantities": [{"quantity": "the reaction's energy, in eV", "methods_and_checks": ["Plane-wave PAW DFT. rev-vdW-DF2 made the structures and vibrations, from starts that learned potentials proposed, and r²SCAN+rVV10, optB88-vdW and RPBE are single points on those structures. optB88-vdW is close kin to rev-vdW-DF2, so their agreement shows little, and RPBE has no dispersion, so it binds large fragments too weakly. A star marks what is adsorbed. Each fragment is alone in its cell on a clean face, where a film that grows is crowded and rough. Energies are electronic, with no zero-point energy unless they say so. Against 9 binding energies of H, O and small molecules on Ru, Rh and Ir, derived from measurements, the mean absolute error was 0.33 eV (29% of the mean size) in rev-vdW-DF2, 0.49 (43%) in r²SCAN+rVV10, 0.33 (29%) in optB88-vdW and 0.29 (25%) in RPBE. In rev-vdW-DF2, all of them were too strong. RPBE's error is mostly that of NH₃ and two alkanes, which it binds too weakly or not at all. In rev-vdW-DF2, 7 differences between them of over 0.2 eV (0.61 on average) were 25% off, and 100% had the right sign. So rev-vdW-DF2 missed our pass mark (0.2 eV and 25%, with differences under 50% off and 85% right in sign). Trends between faces are barely tested. No measured case had a halogen, a precursor or a large ligand, or was on Mo or a compound."], "members": [{"member": "Al₃Sc(111)", "rev-vdW-DF2": -1.12, "r²SCAN+rVV10": -1.16, "optB88-vdW": -1.21, "RPBE": -1.02}, {"member": "Al₃Ta(110)", "rev-vdW-DF2": -0.03, "r²SCAN+rVV10": 0.0, "optB88-vdW": -0.13, "RPBE": 0.16}, {"member": "Al₃Ti(110)", "rev-vdW-DF2": -0.72, "r²SCAN+rVV10": -0.7, "optB88-vdW": -0.81, "RPBE": -0.43}, {"member": "C49-TiSi₂(021)", "rev-vdW-DF2": -0.4, "r²SCAN+rVV10": -0.33, "optB88-vdW": -0.47, "RPBE": -0.27}, {"member": "C54-TiSi₂(111)", "rev-vdW-DF2": -0.53, "r²SCAN+rVV10": -0.51, "optB88-vdW": -0.59, "RPBE": -0.43}, {"member": "C54-TiSi₂(131)", "rev-vdW-DF2": -0.62, "r²SCAN+rVV10": -0.69, "optB88-vdW": -0.64, "RPBE": -0.41}, {"member": "Co(0001)", "rev-vdW-DF2": -0.31, "r²SCAN+rVV10": -0.12, "optB88-vdW": -0.29, "RPBE": -0.24}, {"member": "CoAl(110)", "rev-vdW-DF2": -0.64, "r²SCAN+rVV10": -0.6, "optB88-vdW": -0.68, "RPBE": -0.61}, {"member": "CoSi(100)", "note": "OH* has a moment, but r²SCAN+rVV10 would make the whole slab a magnet. So that method ran without spin, and its energy includes rev-vdW-DF2's change with spin, of -0.00 eV.", "rev-vdW-DF2": 0.19, "r²SCAN+rVV10": 0.24, "optB88-vdW": 0.14, "RPBE": 0.38}, {"member": "CoSi₂(110)", "rev-vdW-DF2": -0.55, "r²SCAN+rVV10": -0.66, "optB88-vdW": -0.6, "RPBE": -0.51}, {"member": "CoSi₂(111)", "rev-vdW-DF2": 0.22, "r²SCAN+rVV10": 0.19, "optB88-vdW": 0.21, "RPBE": 0.3}, {"member": "CsCl-type RuSi(110)", "rev-vdW-DF2": -0.05, "r²SCAN+rVV10": -0.17, "optB88-vdW": 0.07, "RPBE": 0.31}, {"member": "Cu(111)", "rev-vdW-DF2": 0.57, "r²SCAN+rVV10": 0.5, "optB88-vdW": 0.58, "RPBE": 0.58}, {"member": "D0₂₃-ZrAl₃(110)", "rev-vdW-DF2": -0.48, "r²SCAN+rVV10": -0.44, "optB88-vdW": -0.58, "RPBE": -0.28}, {"member": "HfN(100)", "rev-vdW-DF2": 0.21, "r²SCAN+rVV10": -0.02, "optB88-vdW": 0.02, "RPBE": -0.01}, {"member": "HfSi(210)", "rev-vdW-DF2": -0.73, "r²SCAN+rVV10": -0.77, "optB88-vdW": -0.71, "RPBE": -0.39}, {"member": "Ir(100)", "rev-vdW-DF2": 0.02, "r²SCAN+rVV10": 0.02, "optB88-vdW": 0.04, "RPBE": 0.07}, {"member": "Ir(111)", "rev-vdW-DF2": -0.26, "r²SCAN+rVV10": -0.29, "optB88-vdW": -0.25, "RPBE": -0.2}, {"member": "Ir(211)", "rev-vdW-DF2": -0.29, "r²SCAN+rVV10": -0.32, "optB88-vdW": -0.26, "RPBE": -0.27}, {"member": "IrAl(110)", "rev-vdW-DF2": -0.4, "r²SCAN+rVV10": -0.42, "optB88-vdW": -0.44, "RPBE": -0.36}, {"member": "IrSi(011)", "rev-vdW-DF2": 1.06, "r²SCAN+rVV10": 1.05, "optB88-vdW": 1.09, "RPBE": 1.2}, {"member": "MnP-type RhSi(011)", "rev-vdW-DF2": 1.08, "r²SCAN+rVV10": 1.16, "optB88-vdW": 1.0, "RPBE": 1.16}, {"member": "Mo(110)", "rev-vdW-DF2": -1.12, "r²SCAN+rVV10": -1.17, "optB88-vdW": -1.12, "RPBE": -1.11}, {"member": "Mo(111)", "rev-vdW-DF2": -0.62, "r²SCAN+rVV10": -0.64, "optB88-vdW": -0.6, "RPBE": -0.4}, {"member": "Mo(321)", "rev-vdW-DF2": -0.78, "r²SCAN+rVV10": -0.85, "optB88-vdW": -0.78, "RPBE": -0.66}, {"member": "Mo₃Si(110)", "rev-vdW-DF2": 0.04, "r²SCAN+rVV10": 0.08, "optB88-vdW": 0.07, "RPBE": 0.34}, {"member": "Mo₅Si₃(110)", "rev-vdW-DF2": -0.72, "r²SCAN+rVV10": -0.75, "optB88-vdW": -0.72, "RPBE": -0.58}, {"member": "NbSi₂(10-12)", "note": "O* moves an atom of the slab by 0.78 Å, so it doesn't simply lie on the face as that was cut.", "rev-vdW-DF2": -0.65, "r²SCAN+rVV10": -0.63, "optB88-vdW": -0.75, "RPBE": -0.47}, {"member": "Ni(111)", "rev-vdW-DF2": -0.22, "r²SCAN+rVV10": -0.03, "optB88-vdW": -0.19, "RPBE": -0.18}, {"member": "NiAl(100)", "rev-vdW-DF2": -0.44, "r²SCAN+rVV10": -0.39, "optB88-vdW": -0.58, "RPBE": -0.39}, {"member": "NiAl(110)", "rev-vdW-DF2": -0.37, "r²SCAN+rVV10": -0.48, "optB88-vdW": -0.4, "RPBE": -0.27}, {"member": "NiSi(010)", "rev-vdW-DF2": -0.49, "r²SCAN+rVV10": -0.55, "optB88-vdW": -0.56, "RPBE": -0.38}, {"member": "NiSi(111)", "rev-vdW-DF2": -0.51, "r²SCAN+rVV10": -0.59, "optB88-vdW": -0.56, "RPBE": -0.35}, {"member": "NiSi₂(111)", "rev-vdW-DF2": 0.78, "r²SCAN+rVV10": 0.86, "optB88-vdW": 0.68, "RPBE": 0.75}, {"member": "Ni₂Al₃(10-11)", "rev-vdW-DF2": -0.77, "r²SCAN+rVV10": -0.81, "optB88-vdW": -0.87, "RPBE": -0.6}, {"member": "Pt(111)", "rev-vdW-DF2": -0.03, "r²SCAN+rVV10": -0.15, "optB88-vdW": 0.04, "RPBE": 0.11}, {"member": "PtSi(011)", "note": "O* moves an atom of the slab by 1.6 Å, so it doesn't simply lie on the face as that was cut.", "rev-vdW-DF2": 0.42, "r²SCAN+rVV10": 0.37, "optB88-vdW": 0.32, "RPBE": 0.47}, {"member": "Rh(100)", "rev-vdW-DF2": 0.03, "r²SCAN+rVV10": -0.03, "optB88-vdW": 0.06, "RPBE": 0.17}, {"member": "Rh(111)", "rev-vdW-DF2": -0.29, "r²SCAN+rVV10": -0.29, "optB88-vdW": -0.25, "RPBE": -0.3}, {"member": "Rh(211)", "rev-vdW-DF2": 0.11, "r²SCAN+rVV10": 0.13, "optB88-vdW": 0.13, "RPBE": 0.14}, {"member": "RhAl(110)", "rev-vdW-DF2": -0.38, "r²SCAN+rVV10": -0.43, "optB88-vdW": -0.4, "RPBE": -0.31}, {"member": "Ru(0001)", "rev-vdW-DF2": -0.73, "r²SCAN+rVV10": -0.81, "optB88-vdW": -0.7, "RPBE": -0.67}, {"member": "Ru(10-11)", "rev-vdW-DF2": -0.59, "r²SCAN+rVV10": -0.61, "optB88-vdW": -0.55, "RPBE": -0.6}, {"member": "Ru(10-15)", "rev-vdW-DF2": -0.39, "r²SCAN+rVV10": -0.43, "optB88-vdW": -0.38, "RPBE": -0.34}, {"member": "RuAl(100)", "rev-vdW-DF2": 0.07, "r²SCAN+rVV10": 0.29, "optB88-vdW": -0.07, "RPBE": 0.08}, {"member": "RuAl(110)", "rev-vdW-DF2": -0.62, "r²SCAN+rVV10": -0.8, "optB88-vdW": -0.59, "RPBE": -0.53}, {"member": "ScSi(010)", "rev-vdW-DF2": -0.14, "r²SCAN+rVV10": -0.09, "optB88-vdW": -0.24, "RPBE": -0.13}, {"member": "TaSi₂(10-12)", "note": "O* moves an atom of the slab by 0.77 Å, so it doesn't simply lie on the face as that was cut.", "rev-vdW-DF2": -0.73, "r²SCAN+rVV10": -0.7, "optB88-vdW": -0.82, "RPBE": -0.55}, {"member": "TiN(100)", "rev-vdW-DF2": 0.56, "r²SCAN+rVV10": 0.41, "optB88-vdW": 0.42, "RPBE": 0.41}, {"member": "Ti₅Si₃(0001)", "note": "OH* has no spin in r²SCAN+rVV10, which would make the slab a stronger magnet. Its energy includes rev-vdW-DF2's change with spin less the clean slab's, of -0.04 eV. OH* had the program's warning on its electronic state: unconfirmed state. H* has no spin in r²SCAN+rVV10, which would make the slab a stronger magnet. Its energy includes rev-vdW-DF2's change with spin less the clean slab's, of -0.03 eV. H* had the program's warning on its electronic state: changed order, unconfirmed state. O* has no spin in r²SCAN+rVV10, which would make the slab a stronger magnet. Its energy includes rev-vdW-DF2's change with spin less the clean slab's, of -0.02 eV. O* had the program's warning on its electronic state: unconfirmed state. O* has an atom of O sunk below the slab's outer ones, and lies 0.24 eV in rev-vdW-DF2 under its lowest pose without that. Sites under a face weren't sought, so another face's or fragment's may have been missed.", "rev-vdW-DF2": -2.46, "r²SCAN+rVV10": -2.52, "optB88-vdW": -2.53, "RPBE": -2.0}, {"member": "W(110)", "rev-vdW-DF2": -1.28, "r²SCAN+rVV10": -1.41, "optB88-vdW": -1.27, "RPBE": -1.29}, {"member": "ZrSi₂(021)", "rev-vdW-DF2": -0.61, "r²SCAN+rVV10": -0.55, "optB88-vdW": -0.68, "RPBE": -0.47}, {"member": "hexagonal MoSi₂(10-11)", "rev-vdW-DF2": -0.31, "r²SCAN+rVV10": -0.31, "optB88-vdW": -0.32, "RPBE": -0.32}, {"member": "tetragonal MoSi₂(110)", "rev-vdW-DF2": -0.38, "r²SCAN+rVV10": -0.36, "optB88-vdW": -0.42, "RPBE": -0.28}, {"member": "tetragonal MoSi₂(112)", "rev-vdW-DF2": -0.08, "r²SCAN+rVV10": -0.05, "optB88-vdW": -0.15, "RPBE": 0.15}, {"member": "tetragonal WSi₂(112)", "note": "O* moves distant atoms of the slab by up to 0.49 Å, so its energy may include a change of the face itself.", "rev-vdW-DF2": -0.13, "r²SCAN+rVV10": -0.21, "optB88-vdW": -0.19, "RPBE": 0.07}, {"member": "β-Mo₂N(001)", "rev-vdW-DF2": -0.36, "r²SCAN+rVV10": -0.3, "optB88-vdW": -0.33, "RPBE": -0.22}, {"member": "γ-TiAl(110)", "rev-vdW-DF2": -1.37, "r²SCAN+rVV10": -1.39, "optB88-vdW": -1.43, "RPBE": -1.02}, {"member": "δ-Ni₂Si(100)", "rev-vdW-DF2": 0.12, "r²SCAN+rVV10": 0.11, "optB88-vdW": 0.13, "RPBE": 0.13}, {"member": "ε-TaN(10-11)", "rev-vdW-DF2": -1.1, "r²SCAN+rVV10": -1.14, "optB88-vdW": -1.15, "RPBE": -1.08}, {"member": "η₂-CuAl(001)", "rev-vdW-DF2": -0.05, "r²SCAN+rVV10": 0.08, "optB88-vdW": -0.21, "RPBE": 0.01}, {"member": "θ-CuAl₂(001)", "rev-vdW-DF2": -0.71, "r²SCAN+rVV10": -0.54, "optB88-vdW": -0.86, "RPBE": -0.66}, {"member": "θ-CuAl₂(101)", "rev-vdW-DF2": -0.72, "r²SCAN+rVV10": -0.76, "optB88-vdW": -0.84, "RPBE": -0.35}], "agreement": {"margin": 0.05, "all methods but RPBE": {"on_each_member's_sign": {"agree": 52, "disagree": 3, "too_close_to_tell": 8}, "on_each_pair's_order": {"agree": 1676, "disagree": 61, "too_close_to_tell": 216}}, "all methods": {"on_each_member's_sign": {"agree": 51, "disagree": 7, "too_close_to_tell": 5}, "on_each_pair's_order": {"agree": 1580, "disagree": 129, "too_close_to_tell": 244}}, "r²SCAN+rVV10 against rev-vdW-DF2": {"on_each_member's_sign": {"agree": 53, "disagree": 0, "too_close_to_tell": 10}, "on_each_pair's_order": {"agree": 1730, "disagree": 27, "too_close_to_tell": 196}, "mean_difference": -0.0108, "mean_absolute_difference_as_percent_of_the_mean_size": 12.5, "mean_absolute_difference_in_changes_between_members_as_percent_of_their_mean_size": 15.2}, "optB88-vdW against rev-vdW-DF2": {"on_each_member's_sign": {"agree": 54, "disagree": 1, "too_close_to_tell": 8}, "on_each_pair's_order": {"agree": 1756, "disagree": 6, "too_close_to_tell": 191}, "mean_difference": -0.0376, "mean_absolute_difference_as_percent_of_the_mean_size": 11.3, "mean_absolute_difference_in_changes_between_members_as_percent_of_their_mean_size": 11.9}, "RPBE against rev-vdW-DF2": {"on_each_member's_sign": {"agree": 53, "disagree": 2, "too_close_to_tell": 8}, "on_each_pair's_order": {"agree": 1662, "disagree": 52, "too_close_to_tell": 239}, "mean_difference": 0.109, "mean_absolute_difference_as_percent_of_the_mean_size": 23.6, "mean_absolute_difference_in_changes_between_members_as_percent_of_their_mean_size": 21.3}}}, {"quantity": "the barrier, as the rise from the reactants to the highest of them, the top and the products, in eV", "methods_and_checks": ["Plane-wave PAW DFT. rev-vdW-DF2 made the structures and vibrations, from starts that learned potentials proposed, and r²SCAN+rVV10, optB88-vdW and RPBE are single points on those structures. optB88-vdW is close kin to rev-vdW-DF2, so their agreement shows little, and RPBE has no dispersion, so it binds large fragments too weakly. A star marks what is adsorbed. Each fragment is alone in its cell on a clean face, where a film that grows is crowded and rough. Energies are electronic, with no zero-point energy unless they say so. Against 15 barriers of small molecules on Ru, Rh, Ir and NiAl, derived from measurements (three are those of functionals that match molecular beams, one of them RPBE), the mean absolute error was 0.41 eV (46% of the mean size) in rev-vdW-DF2, 0.50 (55%) in r²SCAN+rVV10, 0.35 (39%) in optB88-vdW and 0.16 (18%) in RPBE. On average rev-vdW-DF2 put the 7 from the gas 0.56 eV (77%) too low, the 5 splittings on the surface 0.29 eV (31%) too low and the 3 recombinations 0.28 eV (22%) too high. In rev-vdW-DF2, 29 differences between them of over 0.2 eV (0.87 on average) were 58% off, and 86% had the right sign. So rev-vdW-DF2 missed our pass mark (0.2 eV and 25%, with differences under 50% off and 85% right in sign). RPBE met it. Trends between faces are barely tested. No measured case had a halogen, a precursor or a large ligand, or was on Mo or a silicide."], "members": [{"member": "Al₃Sc(111)", "rev-vdW-DF2": 0.89, "r²SCAN+rVV10": 1.01, "optB88-vdW": 0.89, "RPBE": 0.92}, {"member": "Al₃Ta(110)", "note": "The minimum just after the top lies 0.35 eV below the products apart, so the way back from there is that much higher.", "rev-vdW-DF2": 0.94, "r²SCAN+rVV10": 1.01, "optB88-vdW": 0.95, "RPBE": 1.02}, {"member": "Al₃Ti(110)", "rev-vdW-DF2": 0.56, "r²SCAN+rVV10": 0.64, "optB88-vdW": 0.56, "RPBE": 0.75}, {"member": "C49-TiSi₂(021)", "rev-vdW-DF2": 0.85, "r²SCAN+rVV10": 1.02, "optB88-vdW": 0.84, "RPBE": 0.98}, {"member": "C54-TiSi₂(111)", "rev-vdW-DF2": 0.69, "r²SCAN+rVV10": 0.72, "optB88-vdW": 0.69, "RPBE": 0.72}, {"member": "C54-TiSi₂(131)", "note": "The top moves an atom of the slab by 0.9 Å, so it doesn't simply lie on the face as that was cut.", "rev-vdW-DF2": 0.88, "r²SCAN+rVV10": 0.9, "optB88-vdW": 0.82, "RPBE": 1.06}, {"member": "Co(0001)", "rev-vdW-DF2": 1.0, "r²SCAN+rVV10": 1.14, "optB88-vdW": 1.06, "RPBE": 1.03}, {"member": "CoAl(110)", "rev-vdW-DF2": 0.8, "r²SCAN+rVV10": 0.97, "optB88-vdW": 0.8, "RPBE": 0.81}, {"member": "CoSi(100)", "note": "OH* has a moment, but r²SCAN+rVV10 would make the whole slab a magnet. So that method ran without spin, and its energy includes rev-vdW-DF2's change with spin, of -0.00 eV. The top has a moment, but r²SCAN+rVV10 would make the whole slab a magnet. So that method ran without spin, and its energy includes rev-vdW-DF2's change with spin, of -0.00 eV.", "rev-vdW-DF2": 1.15, "r²SCAN+rVV10": 1.23, "optB88-vdW": 1.2, "RPBE": 1.21}, {"member": "CoSi₂(110)", "rev-vdW-DF2": 0.83, "r²SCAN+rVV10": 0.9, "optB88-vdW": 0.85, "RPBE": 0.85}, {"member": "CoSi₂(111)", "rev-vdW-DF2": 0.96, "r²SCAN+rVV10": 1.03, "optB88-vdW": 0.99, "RPBE": 1.05}, {"member": "CsCl-type RuSi(110)", "rev-vdW-DF2": 1.17, "r²SCAN+rVV10": 1.14, "optB88-vdW": 1.34, "RPBE": 1.52}, {"member": "Cu(111)", "rev-vdW-DF2": 1.64, "r²SCAN+rVV10": 1.73, "optB88-vdW": 1.68, "RPBE": 1.62}, {"member": "D0₂₃-ZrAl₃(110)", "rev-vdW-DF2": 0.93, "r²SCAN+rVV10": 1.08, "optB88-vdW": 0.93, "RPBE": 1.1}, {"member": "HfN(100)", "rev-vdW-DF2": 1.45, "r²SCAN+rVV10": 1.47, "optB88-vdW": 1.49, "RPBE": 1.52}, {"member": "HfSi(210)", "rev-vdW-DF2": 1.13, "r²SCAN+rVV10": 1.2, "optB88-vdW": 1.18, "RPBE": 1.38}, {"member": "Ir(100)", "rev-vdW-DF2": 0.84, "r²SCAN+rVV10": 0.94, "optB88-vdW": 0.9, "RPBE": 0.91}, {"member": "Ir(111)", "rev-vdW-DF2": 0.92, "r²SCAN+rVV10": 1.03, "optB88-vdW": 0.96, "RPBE": 0.97}, {"member": "Ir(211)", "rev-vdW-DF2": 0.95, "r²SCAN+rVV10": 0.99, "optB88-vdW": 1.01, "RPBE": 1.06}, {"member": "IrAl(110)", "rev-vdW-DF2": 0.85, "r²SCAN+rVV10": 0.96, "optB88-vdW": 0.86, "RPBE": 0.9}, {"member": "IrSi(011)", "rev-vdW-DF2": 1.43, "r²SCAN+rVV10": 1.53, "optB88-vdW": 1.46, "RPBE": 1.49}, {"member": "MnP-type RhSi(011)", "rev-vdW-DF2": 1.52, "r²SCAN+rVV10": 1.66, "optB88-vdW": 1.54, "RPBE": 1.59}, {"member": "Mo(110)", "rev-vdW-DF2": 0.65, "r²SCAN+rVV10": 0.69, "optB88-vdW": 0.7, "RPBE": 0.64}, {"member": "Mo(111)", "rev-vdW-DF2": 0.87, "r²SCAN+rVV10": 0.98, "optB88-vdW": 0.94, "RPBE": 1.01}, {"member": "Mo(321)", "rev-vdW-DF2": 0.82, "r²SCAN+rVV10": 0.89, "optB88-vdW": 0.89, "RPBE": 1.02}, {"member": "Mo₃Si(110)", "rev-vdW-DF2": 1.01, "r²SCAN+rVV10": 1.11, "optB88-vdW": 1.06, "RPBE": 1.25}, {"member": "Mo₅Si₃(110)", "rev-vdW-DF2": 0.96, "r²SCAN+rVV10": 1.05, "optB88-vdW": 0.98, "RPBE": 1.09}, {"member": "NbSi₂(10-12)", "note": "O* moves an atom of the slab by 0.78 Å, so it doesn't simply lie on the face as that was cut.", "rev-vdW-DF2": 0.89, "r²SCAN+rVV10": 1.03, "optB88-vdW": 0.9, "RPBE": 0.97}, {"member": "Ni(111)", "rev-vdW-DF2": 1.03, "r²SCAN+rVV10": 1.27, "optB88-vdW": 1.09, "RPBE": 1.05}, {"member": "NiAl(100)", "rev-vdW-DF2": 0.76, "r²SCAN+rVV10": 0.86, "optB88-vdW": 0.74, "RPBE": 0.82}, {"member": "NiAl(110)", "rev-vdW-DF2": 0.88, "r²SCAN+rVV10": 0.96, "optB88-vdW": 0.88, "RPBE": 0.94}, {"member": "NiSi(010)", "rev-vdW-DF2": 1.01, "r²SCAN+rVV10": 1.18, "optB88-vdW": 1.04, "RPBE": 1.15}, {"member": "NiSi(111)", "rev-vdW-DF2": 0.93, "r²SCAN+rVV10": 1.0, "optB88-vdW": 0.99, "RPBE": 1.12}, {"member": "NiSi₂(111)", "rev-vdW-DF2": 1.5, "r²SCAN+rVV10": 1.67, "optB88-vdW": 1.5, "RPBE": 1.63}, {"member": "Ni₂Al₃(10-11)", "rev-vdW-DF2": 0.83, "r²SCAN+rVV10": 0.86, "optB88-vdW": 0.82, "RPBE": 1.0}, {"member": "Pt(111)", "rev-vdW-DF2": 0.99, "r²SCAN+rVV10": 1.06, "optB88-vdW": 1.01, "RPBE": 1.05}, {"member": "PtSi(011)", "note": "O* moves an atom of the slab by 1.6 Å, so it doesn't simply lie on the face as that was cut.", "rev-vdW-DF2": 1.55, "r²SCAN+rVV10": 1.69, "optB88-vdW": 1.56, "RPBE": 1.61}, {"member": "Rh(100)", "rev-vdW-DF2": 0.86, "r²SCAN+rVV10": 0.95, "optB88-vdW": 0.92, "RPBE": 0.95}, {"member": "Rh(111)", "rev-vdW-DF2": 1.0, "r²SCAN+rVV10": 1.11, "optB88-vdW": 1.05, "RPBE": 0.97}, {"member": "Rh(211)", "rev-vdW-DF2": 0.94, "r²SCAN+rVV10": 0.99, "optB88-vdW": 1.01, "RPBE": 1.09}, {"member": "RhAl(110)", "rev-vdW-DF2": 0.84, "r²SCAN+rVV10": 0.89, "optB88-vdW": 0.85, "RPBE": 0.87}, {"member": "Ru(0001)", "rev-vdW-DF2": 0.91, "r²SCAN+rVV10": 0.96, "optB88-vdW": 0.94, "RPBE": 0.95}, {"member": "Ru(10-11)", "rev-vdW-DF2": 0.73, "r²SCAN+rVV10": 0.83, "optB88-vdW": 0.77, "RPBE": 0.74}, {"member": "Ru(10-15)", "rev-vdW-DF2": 0.87, "r²SCAN+rVV10": 0.95, "optB88-vdW": 0.94, "RPBE": 1.01}, {"member": "RuAl(100)", "rev-vdW-DF2": 0.96, "r²SCAN+rVV10": 1.02, "optB88-vdW": 0.99, "RPBE": 1.03}, {"member": "RuAl(110)", "rev-vdW-DF2": 0.8, "r²SCAN+rVV10": 0.9, "optB88-vdW": 0.81, "RPBE": 0.87}, {"member": "ScSi(010)", "rev-vdW-DF2": 1.21, "r²SCAN+rVV10": 1.31, "optB88-vdW": 1.2, "RPBE": 1.29}, {"member": "TaSi₂(10-12)", "note": "O* moves an atom of the slab by 0.77 Å, so it doesn't simply lie on the face as that was cut.", "rev-vdW-DF2": 0.78, "r²SCAN+rVV10": 0.93, "optB88-vdW": 0.8, "RPBE": 0.85}, {"member": "TiN(100)", "rev-vdW-DF2": 1.09, "r²SCAN+rVV10": 1.13, "optB88-vdW": 1.13, "RPBE": 1.15}, {"member": "Ti₅Si₃(0001)", "note": "OH* has no spin in r²SCAN+rVV10, which would make the slab a stronger magnet. Its energy includes rev-vdW-DF2's change with spin less the clean slab's, of -0.04 eV. OH* had the program's warning on its electronic state: unconfirmed state. H* has no spin in r²SCAN+rVV10, which would make the slab a stronger magnet. Its energy includes rev-vdW-DF2's change with spin less the clean slab's, of -0.03 eV. H* had the program's warning on its electronic state: changed order, unconfirmed state. O* has no spin in r²SCAN+rVV10, which would make the slab a stronger magnet. Its energy includes rev-vdW-DF2's change with spin less the clean slab's, of -0.02 eV. O* had the program's warning on its electronic state: unconfirmed state. O* has an atom of O sunk below the slab's outer ones, and lies 0.24 eV in rev-vdW-DF2 under its lowest pose without that. Sites under a face weren't sought, so another face's or fragment's may have been missed. The top has no spin in r²SCAN+rVV10, which would make the slab a stronger magnet. Its energy includes rev-vdW-DF2's change with spin less the clean slab's, of -0.04 eV. The top had the program's warning on its electronic state: changed order, unconfirmed state.", "rev-vdW-DF2": 0.51, "r²SCAN+rVV10": 0.55, "optB88-vdW": 0.55, "RPBE": 0.55}, {"member": "W(110)", "rev-vdW-DF2": 0.54, "r²SCAN+rVV10": 0.55, "optB88-vdW": 0.59, "RPBE": 0.49}, {"member": "ZrSi₂(021)", "rev-vdW-DF2": 1.03, "r²SCAN+rVV10": 1.22, "optB88-vdW": 1.03, "RPBE": 1.17}, {"member": "hexagonal MoSi₂(10-11)", "rev-vdW-DF2": 0.86, "r²SCAN+rVV10": 1.02, "optB88-vdW": 0.89, "RPBE": 0.94}, {"member": "tetragonal MoSi₂(110)", "rev-vdW-DF2": 0.74, "r²SCAN+rVV10": 0.79, "optB88-vdW": 0.77, "RPBE": 0.79}, {"member": "tetragonal MoSi₂(112)", "note": "The top moves distant atoms of the slab by up to 0.46 Å, so its energy may include a change of the face itself.", "rev-vdW-DF2": 1.49, "r²SCAN+rVV10": 1.64, "optB88-vdW": 1.5, "RPBE": 1.73}, {"member": "tetragonal WSi₂(112)", "note": "O* moves distant atoms of the slab by up to 0.49 Å, so its energy may include a change of the face itself. The top moves distant atoms of the slab by up to 0.44 Å, so its energy may include a change of the face itself.", "rev-vdW-DF2": 1.43, "r²SCAN+rVV10": 1.56, "optB88-vdW": 1.44, "RPBE": 1.67}, {"member": "β-Mo₂N(001)", "rev-vdW-DF2": 0.78, "r²SCAN+rVV10": 0.88, "optB88-vdW": 0.82, "RPBE": 0.85}, {"member": "γ-TiAl(110)", "rev-vdW-DF2": 0.52, "r²SCAN+rVV10": 0.57, "optB88-vdW": 0.53, "RPBE": 0.67}, {"member": "δ-Ni₂Si(100)", "rev-vdW-DF2": 1.19, "r²SCAN+rVV10": 1.27, "optB88-vdW": 1.24, "RPBE": 1.28}, {"member": "ε-TaN(10-11)", "rev-vdW-DF2": 0.68, "r²SCAN+rVV10": 0.75, "optB88-vdW": 0.69, "RPBE": 0.64}, {"member": "η₂-CuAl(001)", "rev-vdW-DF2": 0.95, "r²SCAN+rVV10": 1.04, "optB88-vdW": 0.96, "RPBE": 1.04}, {"member": "θ-CuAl₂(001)", "rev-vdW-DF2": 0.73, "r²SCAN+rVV10": 0.89, "optB88-vdW": 0.7, "RPBE": 0.79}, {"member": "θ-CuAl₂(101)", "rev-vdW-DF2": 0.82, "r²SCAN+rVV10": 0.93, "optB88-vdW": 0.78, "RPBE": 1.19}], "agreement": {"margin": 0.05, "all methods but RPBE": {"on_each_member's_sign": {"agree": 63, "disagree": 0}, "on_each_pair's_order": {"agree": 1451, "disagree": 22, "too_close_to_tell": 480}}, "all methods": {"on_each_member's_sign": {"agree": 63, "disagree": 0}, "on_each_pair's_order": {"agree": 1342, "disagree": 108, "too_close_to_tell": 503}}, "r²SCAN+rVV10 against rev-vdW-DF2": {"on_each_member's_sign": {"agree": 63, "disagree": 0}, "on_each_pair's_order": {"agree": 1510, "disagree": 7, "too_close_to_tell": 436}, "mean_difference": 0.0938, "mean_absolute_difference_as_percent_of_the_mean_size": 9.9, "mean_absolute_difference_in_changes_between_members_as_percent_of_their_mean_size": 20.2}, "optB88-vdW against rev-vdW-DF2": {"on_each_member's_sign": {"agree": 63, "disagree": 0}, "on_each_pair's_order": {"agree": 1566, "disagree": 1, "too_close_to_tell": 386}, "mean_difference": 0.0267, "mean_absolute_difference_as_percent_of_the_mean_size": 3.4, "mean_absolute_difference_in_changes_between_members_as_percent_of_their_mean_size": 12.9}, "RPBE against rev-vdW-DF2": {"on_each_member's_sign": {"agree": 63, "disagree": 0}, "on_each_pair's_order": {"agree": 1484, "disagree": 41, "too_close_to_tell": 428}, "mean_difference": 0.0962, "mean_absolute_difference_as_percent_of_the_mean_size": 10.5, "mean_absolute_difference_in_changes_between_members_as_percent_of_their_mean_size": 32.8}}}]}